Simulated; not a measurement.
{"formula": "ScMg2Au", "space_group": "F-43m", "property": "plasma frequency and Fermi velocity", "method": {"name": "r²SCAN", "program": "The DFT code and BoltzTraP2 26.3.1", "known_error": "In our tests on 28 metals, its plasma frequencies missed the measured ones by 13% in the median and were mostly too high, most of all in the magnets Fe and FeSn, at 1.7 and 2.6 times the measured."}, "notes": ["BoltzTraP2 interpolated the bands from 104 irreducible k-points. The sums over the Fermi surface are at 300 K, without spin–orbit coupling. The plasma frequency is Drude's, unscreened. All electrons are taken to have one mean free path λ, which isn't calculated. Correlations that make electrons heavier are left out."], "structure": {"cell": {"a": 6.742}, "sites": [["Sc", "4a", 0, 0, 0], ["Mg", "4b", 0.5, 0.5, 0.5], ["Mg", "4c", 0.25, 0.25, 0.25], ["Au", "4d", 0.75, 0.75, 0.75]], "relaxed_in": "r²SCAN", "starting_structure": "a calculated one from the Open Quantum Materials Database"}, "values": {"plasma_frequency_eV": 3.31, "rms_fermi_velocity_1e5_m_per_s": 4.4, "resistivity_times_mean_free_path_1e-16_ohm_m2": 21.6}, "ground_state": {"method": "r²SCAN", "program": "dft", "energy_above_hull_meV_per_atom": 52, "magnetic_order": "none"}, "notes_on_the_results": {"notes": ["On their own k-mesh, these sums have 0.41 states per eV and atom at the Fermi level."]}, "run_times": {"this_property": ["r²SCAN single point with band energies, 3 runs (4 atoms, 8×8×8 k-mesh): from 7 s (bands at 45 k-points) to 12 s (bands at 320 k-points) on 4 vCPUs (AMD EPYC), summing to 28 s.", "BoltzTraP2, band interpolation and Boltzmann transport, 2 runs (4 atoms, 4 bands): 8 s (45 irreducible k-points) and 8 s (104 irreducible k-points) on 4 vCPUs (AMD EPYC).", "Together these used 2.9 vCPU-minutes."]}}